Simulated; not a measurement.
{"film": "amorphous In–Ga–Zn oxide (In:Ga:Zn = 1:1:2)", "defect": "one added H", "method": "Plane-wave PAW DFT in VASP 6.6.1, with the potentials In_d, Ga_d_GW, Zn, O and H, at 450 eV, in a periodic amorphous cell of about 72 metal atoms, made self-consistent at the one k-point (¼, ¼, ¼). Each run begins with a rough one in PBEsol, which in a charged cell gives a BRMIX warning, as it starts from neutral atoms. Every run is a single point at a structure that r²SCAN relaxed in our DFT code, in a cell that a learned potential had quenched. A defect's structure is a minimum from a search about one site. It needn't be the lowest there, nor its charge the stable one. The cell has one defect for about 100 O, and a uniform background cancels any charge. Its O are matched to the perfect film's by the least movement, which also names any vacant site, and a distance from the defect is from the nearest of that site and its H. r²SCAN and LAK are meta-GGAs, and HSE06 is a screened hybrid. A quadrupole coupling, as NMR sees it, is C_Q = eQV_zz/h, where V_zz is the largest principal value in size of the electric field gradient at the nucleus, with the atoms at rest and no spin. η is that tensor's asymmetry, from 0 to 1, and near 1 the sign of C_Q means little. Q is 2.85783 for ²H, −25.58 for ¹⁷O, 772 for ¹¹⁵In, 107 for ⁷¹Ga and 122 for ⁶⁷Zn, in mb (Pyykkö, Mol. Phys. 116, 1328, 2018), the last good to 8%. The cores are frozen, so their polarisation is left out. The atoms described are any H, any hydroxyl's O, the nearest metal to any H on metal and, where electrons are trapped, the nearby metal or pair of metals whose spheres gain most s electrons in r²SCAN. Beside an H, those must also match the metals that hold the electrons in our DFT code. If that leaves no O or no metal, the most changed one is added, which is that within 4 Å whose 1s level the defect moves most, up or down. In, Ga and Zn count as bonded to O within 2.65, 2.35 and 2.5 Å, and to H within 2.45, 2.2 and 2.25, and H to O within 1.3.", "film's_making": "The film is modelled by 8 cubic, periodic and stoichiometric cells of 162 atoms, with no surface and no hydrogen of their own. A learned potential cooled each from a melt, at 30 K/ps from 1,900 to 700 K, at no pressure. Most compositions were cooled more slowly, but those like this one then tend to crystallise. r²SCAN relaxed the cells to zero pressure, though a cube keeps a shear stress of about 1 GPa, and aged them: it put a vacancy (neutral, and +2) or a proton at each O, or a hydride beside each metal atom, relaxed, undid that and relaxed again, and kept any form that was over 0.04 eV lower with no O–O or metal–metal bond. A wider search can still find lower ones. A sputtered or ALD film isn't made so, and its structure may differ.", "known_errors": "Against PySCF's r²SCAN with all electrons in 11 small molecules, the gradients at In, Ga and Zn were on average 10 to 12% too small with the usual potentials, and 2 to 4% with semicore ones, which free the next s and p shells. With either they were about 4% too small at O, and 3% too large at H. In four cells of amorphous InGaZnO₄, semicore potentials raised In's by 10%, Ga's by 9% and Zn's by 4%. No value here is corrected for that. In five defects' cells with the usual potentials, a cutoff of 600 eV or four k-points moved an element's in r²SCAN by under 1% on average. No larger cell was tried, and no second code has repeated a film.", "lab_check": "Against seven measured couplings of Zn, Ga and O in crystalline oxides and hydroxides, r²SCAN's median miss was 20%, which misses our bar of 15%, LAK's 20% and HSE06's 18%. r²SCAN's were 20 to 26% too small at three Ga, 43% at the one Zn, and up to 17% too large at three O. With semicore potentials, which we tried afterwards, its median miss was 18%. We found none at In or H, or in a film.", "series": "Quadrupole couplings: added H atoms in amorphous In–Ga–Zn oxide (In:Ga:Zn = 1:1:2)", "cell": {"name": "cell 5, site 81", "atoms_with_no_defect": "In18 Ga18 Zn36 O90", "side_Å": 12.83, "film's_density_g/cm³": 5.67}, "charge": "−1", "hydrogen_is": "H on metal", "atoms_within_4_Å_of_the_defect_or_described_below,_by_their_numbers_in_this_cell,_xyz_in_Å": "H 162: 0.00 0.00 0.00; Ga 18: -1.52 0.71 0.38; Zn 56: 0.12 -1.78 1.25; In 10: -0.26 -0.01 -2.17; O 82: 2.00 -1.11 0.78; O 154: -0.92 1.92 -1.14; O 92: -1.50 -0.72 1.78; O 81: -2.09 -0.59 -1.25; Zn 40: 0.94 2.49 -0.95; O 73: 1.59 1.01 -2.12; O 115: 1.52 2.35 0.86; O 114: -1.24 2.01 1.99; In 12: 2.42 0.64 1.82; O 77: 1.12 -1.66 -2.42; In 2: 2.76 -0.84 -1.31; O 151: -0.27 -3.29 0.13; O 86: -3.17 1.63 0.24; Ga 25: 0.45 2.71 2.30; Zn 42: 0.30 -3.23 -1.71; In 13: -1.00 0.36 3.53; O 107: 0.97 1.21 3.35; Zn 38: -2.60 -2.42 -1.53", "about_this_form": ["This form came from a search for H on metal, which usually isn't the lowest at this charge: in r²SCAN a hydroxyl beside a metal–metal bond is often lower."], "nuclei": [{"nucleus": "²H of atom 162", "is": "an H on metal", "neighbours_(and_how_many_O_each_metal_has)": "Ga at 1.72 Å (5 O), Zn at 2.18 Å (4 O), In at 2.18 Å (5 O); nearest O at 2.41 and 2.42 Å", "C_Q_MHz": {"r²SCAN": 0.032, "LAK": 0.033, "HSE06": 0.033}, "η": {"r²SCAN": 0.75, "LAK": 0.76, "HSE06": 0.72}}, {"nucleus": "¹⁷O of atom 154", "is": "the most changed O within 4 Å", "neighbours_(and_how_many_O_each_metal_has)": "Zn at 1.96 Å (4 O), Ga at 2.03 Å (5 O), In at 2.11 Å (6 O), In at 2.29 Å (5 O)", "from_the_defect_Å": 2.42, "in_the_perfect_film": "Ga at 1.90 Å (5 O), Zn at 1.98 Å (4 O), In at 2.24 Å (6 O), In at 2.27 Å (5 O)", "moved_from_there_Å": 0.28, "in_the_perfect_film_in_r²SCAN": {"C_Q_MHz": 2.81, "η": 0.89}, "C_Q_MHz": {"r²SCAN": 1.33, "LAK": 1.28, "HSE06": -1.43}, "η": {"r²SCAN": 0.89, "LAK": 0.78, "HSE06": 0.95}}, {"nucleus": "⁷¹Ga of atom 18", "is": "the nearest metal to an H on metal", "neighbours": "O at 1.90, 2.00, 2.03, 2.09 and 2.17 Å; H at 1.72 Å; nearest metal In at 2.93 Å", "from_the_defect_Å": 1.72, "in_the_perfect_film": "O at 1.85, 1.89, 1.90, 2.04 and 2.14 Å; nearest metal In at 3.05 Å", "moved_from_there_Å": 0.18, "in_the_perfect_film_in_r²SCAN": {"C_Q_MHz": -19.9, "η": 0.61}, "C_Q_MHz": {"r²SCAN": 22.0, "LAK": 22.4, "HSE06": 22.7}, "η": {"r²SCAN": 0.95, "LAK": 0.96, "HSE06": 0.96}}], "other_atoms_within_4_Å": {"columns": "the atom (and its neighbours), its distance from the defect in Å, C_Q in MHz in the perfect film in r²SCAN, the same here in r²SCAN, LAK and HSE06, and η here in r²SCAN", "rows": ["Zn 56 (4 O and 1 H, was 4 O) 2.18 -10.3 12.5 12.7 12.5 0.34", "In 10 (5 O and 1 H, was 5 O) 2.18 -181 -177 -176 -187 0.57", "O 82 (In2Zn2, was In2Zn) 2.41 4.80 3.60 3.40 3.79 0.14", "O 92 (InGaZn2) 2.44 -2.45 -1.79 -1.77 -1.86 0.62", "O 81 (InGaZn2) 2.50 2.85 2.17 2.04 2.28 0.61", "Zn 40 (4 O) 2.82 18.2 13.1 13.2 13.4 0.89", "O 73 (In2Zn2) 2.84 1.36 0.99 -1.01 0.95 0.99", "O 115 (InGaZn) 2.93 4.64 5.04 4.76 5.19 0.44", "O 114 (InGa2Zn) 3.09 1.71 1.29 1.20 1.32 0.74", "In 12 (5 O) 3.10 -227 -196 -194 -208 0.95", "O 77 (In3Zn) 3.14 -0.81 0.85 0.82 0.88 0.32", "In 2 (5 O, was 6 O) 3.17 -288 -311 -309 -329 0.68", "O 151 (GaZn2) 3.30 4.40 4.37 4.02 4.55 0.44", "O 86 (In2GaZn) 3.57 3.42 3.44 3.32 3.60 0.35", "Ga 25 (4 O) 3.58 17.4 16.4 16.4 17.3 0.76", "Zn 42 (4 O) 3.67 17.1 16.5 16.9 16.7 0.46", "In 13 (5 O) 3.69 305 271 266 282 0.14", "O 107 (In3Ga) 3.69 1.69 1.69 1.53 1.85 0.77", "Zn 38 (4 O) 3.86 26.4 25.9 26.4 26.2 0.40"]}, "run_times": ["r²SCAN ground state, with core levels and field gradients, in VASP, 2 runs (162 to 163 atoms): 559 to 594 s each on 16 vCPUs (AMD EPYC).", "LAK ground state, with core levels and field gradients, in VASP (163 atoms): 953 s on 16 vCPUs (AMD EPYC).", "HSE06 ground state, with core levels and field gradients, in VASP (163 atoms): 3,722 s on 16 vCPUs (AMD EPYC)."]}